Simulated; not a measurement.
{"step": "HfHCpN* → HfHN* + (Cp)*", "abbreviations": {"Cp": "cyclopentadienyl, C5H5"}, "face": "HfN(100)", "about": "Part of a network of reactions for the thermal atomic layer deposition of HfN on itself. The slab was cut from the crystal at rev-vdW-DF2's lattice (a = 4.529 Å), and is 6.9 Å thick, with its lowest 50% of atoms held and Hf and N outermost. In rev-vdW-DF2 it had the lowest surface energy of 6 endings with the film's own formula, of 6 low-index faces that aren't polar, each in its smallest cell. In rev-vdW-DF2's tests of this slab with Cl, CO and an adatom, a finer k-mesh than the energies' moved an energy of adsorption by up to 0.02 eV (1.1%), a wider cell (where the site was the same) by 0.01 eV (0.6%), and more held layers by 0.07 eV (3.0%), where the percentages are of those energies' mean size. Its low work function can bring the program's warning of density in the vacuum, but 7.5 Å more vacuum moved the energies of NH₃, NH₂ and Br by at most 0.001 eV (0.1% of their binding). Vibrations are taken on a rigid slab, so by the reduced mass the stretch of a bond to one of its N, other than H's, can be a quarter or more too low.", "method": "Plane-wave PAW DFT in our DFT code. rev-vdW-DF2 made the structures and vibrations, from starts that learned potentials proposed, and r²SCAN+rVV10, optB88-vdW and RPBE are single points on those structures. optB88-vdW is close kin to rev-vdW-DF2, so their agreement shows little, and RPBE has no dispersion, so it binds large fragments too weakly. A star marks what is adsorbed. Each fragment is alone in its cell on a clean face, where a film that grows is crowded and rough. Energies are electronic, with no zero-point energy unless they say so. The slab is Hf40N40, with its lowest 40 atoms held, in a cell of 1.03 nm² by 25 Å, with a dipole correction. Its k-mesh is 2×2 shifted for structures and 3×3 for energies, which are extrapolated from a Gaussian smearing of 0.2 eV. Each energy had a search for lower electronic states. rev-vdW-DF2's also tested for a magnet, and the other methods have spin only where it found one. Wavenumbers are with the slab held still, so by the reduced mass the stretch of a bond to one of its atoms is too low, by up to about half where that atom is much the lighter. Reactants and products are each at their lowest found, and apart, from runs that aren't among those timed here. Atoms count as bonded within 1.22 times the sum of their covalent radii plus 0.1 Å, and hollows of different stacking aren't told apart.", "search": "The learned potential PET-MAD began 32 scans, and refined the lowest, which it also tried at 24 other places. Another learned potential climbed from 32 copies of the lowest tops. DFT tried 2 of the lowest paths, and a lower one may exist. Moves between sites and conformers are taken to be faster than the step. One calculator jumped between all these structures, which is the likely cause of any warning on its trajectory's energy.", "known_errors": ["Against 15 barriers of small molecules on Ru, Rh, Ir and NiAl, derived from measurements (three are those of functionals that match molecular beams, one of them RPBE), the mean absolute error was 0.41 eV (46% of the mean size) in rev-vdW-DF2, 0.50 (55%) in r²SCAN+rVV10, 0.35 (39%) in optB88-vdW and 0.16 (18%) in RPBE. On average rev-vdW-DF2 put the 7 from the gas 0.56 eV (77%) too low, the 5 splittings on the surface 0.29 eV (31%) too low and the 3 recombinations 0.28 eV (22%) too high. In rev-vdW-DF2, 29 differences between them of over 0.2 eV (0.87 on average) were 58% off, and 86% had the right sign. So rev-vdW-DF2 missed our pass mark (0.2 eV and 25%, with differences under 50% off and 85% right in sign). RPBE met it. Trends between faces are barely tested. No measured case had a halogen, a precursor or a large ligand, or was on Mo or a silicide.", "In all 26 whole reactions that were checked against tabulated enthalpies (of metal halides, carbonyls and RuO₄), all four methods put the way from the gaseous precursor to the film too far uphill, by a mean 1.6 to 1.9 eV a molecule (47% to 57% of the mean size). Their spread doesn't show this error, and how it's shared among the steps is unknown.", "A random 162 steps were searched again on PET-MAD alone, about three times as hard and from another seed. In rev-vdW-DF2 its top was over 0.1 eV lower (about 14% of a typical barrier) in 24, and that much higher in 11. Only 10 of the lower ones were converged saddles that lead to the products, and those were at most 0.5 eV lower.", "As a test of the program alone, VASP made r²SCAN+rVV10 single points on the same structures for 1099 steps of smaller fragments without spin. Its barriers differed from our DFT code's by a mean 0.004 eV (0.6% of their mean size), and by at most 0.03."], "outcome": "The top is a saddle that was converged on DFT's forces, with a negative curvature along its mode. DFT relaxations from its two sides gave the structures before and after it. Those could stop at 0.05 eV/Å, so either may be a shelf and no true minimum. It's the highest point of a path of several stages, not all of which DFT followed. The reactants are still whole on both sides of this saddle, so it only changes how they're bound. A further search went on from there towards the products, and its top lies 0.55 eV lower in rev-vdW-DF2.", "top_above_the_reactants_eV": {"rev-vdW-DF2": 1.53, "r²SCAN+rVV10": 1.62, "optB88-vdW": 1.49, "RPBE": 1.65, "range": "0.16 eV, 10% of their mean size (0.13 eV without RPBE)"}, "reaction_energy_eV": {"rev-vdW-DF2": 0.95, "r²SCAN+rVV10": 0.88, "optB88-vdW": 0.83, "RPBE": 1.16, "range": "0.33 eV, 35% of their mean size (0.12 eV without RPBE)", "signs": "agree"}, "rates": {"about": "By transition-state theory, at kT/h over the highest in free energy of the top and the two sides, with no tunnelling, diffusion or count of equivalent paths. Where two fragments meet, a constant is per site, and is to be multiplied by both coverages. The adsorbate's atoms vibrate harmonically on a rigid slab, with imaginary modes and those under 50 cm⁻¹ raised to that, which understates the entropy of what is loosely bound.", "°C": [200, 300, 400], "forward": {"rev-vdW-DF2_zero_point_change_to_the_top_eV": -0.09, "rev-vdW-DF2_prefactor_over_the_top_at_300_°C_per_s": "5.0e+12", "log10_rate_constant_per_s": {"rev-vdW-DF2": [-2.7, 0.0, 2.0], "r²SCAN+rVV10": [-3.8, -0.8, 1.2], "optB88-vdW": [-2.4, 0.3, 2.2], "RPBE": [-4.0, -1.0, 1.0], "range": [1.6, 1.3, 1.2], "range_without_RPBE": [1.4, 1.1, 1.0]}}, "backward": {"rev-vdW-DF2_zero_point_change_to_the_top_eV": -0.02, "rev-vdW-DF2_prefactor_over_the_top_at_300_°C_per_s": "1.1e+12", "log10_rate_constant_per_s": {"rev-vdW-DF2": [6.0, 7.1, 7.8], "r²SCAN+rVV10": [4.3, 5.7, 6.6], "optB88-vdW": [5.1, 6.3, 7.2], "RPBE": [7.0, 7.9, 8.5], "range": [2.7, 2.2, 1.9], "range_without_RPBE": [1.7, 1.4, 1.2]}}}, "in_rev-vdW-DF2": {"apart": {"HfHCpN*": "Hf to 4 Hf and 1 N; H to 1 Hf; N to 1 Hf", "HfHN*": "Hf to 4 Hf and 1 N; H to 1 Hf; N to 1 Hf", "(Cp)*": "C to 1 Hf (×2)"}, "along_the_path": {"before": {"eV_against_the_top_on_the_structures_mesh": -1.49, "parting_Hf1–C6_Å": 2.63, "bonded": "Hf to 4 Hf and 1 N; H to 1 Hf; N to 1 Hf"}, "top": {"eV_against_the_top_on_the_structures_mesh": 0.0, "parting_Hf1–C6_Å": 2.5, "bonded": "Hf to 4 Hf and 1 N; C to 1 Hf; H to 1 Hf; N to 1 Hf"}, "after": {"eV_against_the_top_on_the_structures_mesh": -0.82, "parting_Hf1–C6_Å": 2.58, "bonded": "Hf to 4 Hf and 1 N; C to 1 Hf (×2); H to 1 Hf; N to 1 Hf"}}, "at_the_top": {"bonds_to_the_slab_Å": {"Hf1–N(s)": [2.13], "Hf1–Hf(s)": [2.98, 3.15, 3.22, 3.36], "C4–Hf(s)": [2.86], "H12–Hf(s)": [2.07], "N13–Hf(s)": [2.0]}, "own_bonds_Å": {"C2–C4": 1.41, "Hf1–C6": 2.5, "C4–C6": 1.46, "Hf1–C8": 2.68, "C6–C8": 1.44, "C2–C10": 1.41, "C8–C10": 1.4, "Hf1–H12": 1.98, "Hf1–N13": 1.88}, "bader_charge_e": -1.03, "bader_charges_e": {"Hf1": 1.74, "C2": -0.05, "C4": -0.17, "C6": -0.33, "C8": -0.15, "C10": -0.05, "N13": -1.38}, "work_function_eV": {"clean": 2.87, "with_it": 3.4}, "d_band_centre_of_the_bonded_atoms_when_clean_eV": 1.44, "largest_move_of_a_slab_atom_Å": 0.31, "wavenumbers_cm-1": "80i 55 73 96 106 137 151 159 184 218 568 573 577 589 607 701 722 747 757 814 835 865 963 1004 1018 1038 1065 1104 1237 1293 1328 1344 1404 1432 2928 2942 3030 3091 3126", "structure_Å": "Hf1 0.00 0.00 2.14; C2 -1.48 -4.14 3.06; H3 -1.95 -5.12 3.04; C4 -0.25 -3.82 2.46; H5 0.56 -4.54 2.26; C6 0.04 -2.42 2.78; H7 1.09 -2.11 2.89; C8 -1.04 -1.97 3.63; H9 -1.14 -1.01 4.15; C10 -1.99 -3.00 3.71; H11 -2.95 -2.93 4.23; H12 1.14 1.61 2.00; N13 -1.66 0.87 2.13; Hf(s) 1.19 2.07 -0.02; Hf(s) 2.25 -1.05 -0.12; Hf(s) -1.96 1.04 0.16; Hf(s) -0.83 -2.13 -0.02; N(s) 0.15 0.00 0.02; Hf(s) 0.13 -5.03 -0.10"}}, "run_times": ["a search for a fragment's poses with the learned potential PET-MAD (93 atoms): 623 s on 16 vCPUs (AMD EPYC).", "a search for a step's saddles with the learned potential PET-MAD, 2 runs (93 atoms): 1,314 to 3,411 s each on 16 vCPUs (Intel Xeon).", "rev-vdW-DF2 search for a saddle and its ends in our DFT code, with the learned potential PET-MAD choosing the steps, 3 runs (93 atoms): 1,207 to 4,478 s each on 16 vCPUs (AMD EPYC, Intel Xeon).", "rev-vdW-DF2 relaxation of a slab in our DFT code (80 atoms): 41 s on 16 vCPUs (AMD EPYC).", "rev-vdW-DF2 single point on a slab in our DFT code, with a search for lower electronic states, 3 runs (80 to 93 atoms): 50 to 641 s each on 16 vCPUs (AMD EPYC, Intel Xeon).", "r²SCAN+rVV10 single point on a slab in our DFT code, with a search for lower electronic states, 2 runs (80 to 93 atoms): 185 to 203 s each on 16 vCPUs (AMD EPYC).", "optB88-vdW single point on a slab in our DFT code, with a search for lower electronic states, 2 runs (80 to 93 atoms): 68 to 142 s each on 16 vCPUs (AMD EPYC).", "RPBE single point on a slab in our DFT code, with a search for lower electronic states, 2 runs (80 to 93 atoms): 60 to 74 s each on 16 vCPUs (AMD EPYC).", "searches for saddles and their ends with a learned potential, and not DFT (93 atoms): 50 s on one shared H100.", "rev-vdW-DF2 force constants of an adsorbate by finite differences in our DFT code, 3 runs (93 atoms): 313 to 836 s each on 16 vCPUs (AMD EPYC, Intel Xeon)."]}